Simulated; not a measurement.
{"formula": "SrPt2CuAl", "space_group": "I-4m2", "property": "optical response and colour of a metal", "method": {"name": "r²SCAN", "program": "dft", "known_error": "In our tests on 21 metals, its reflectance near 633 nm missed the measured one by 4 percentage points in the median, but by 19 to 28 in copper, TiN and AuAl₂, and in an earlier test by 38 in VN."}, "notes": ["The spectrum is that of independent particles, without local fields or spin–orbit coupling. The free electrons' damping isn't calculated, but taken as 0.1 eV. The transitions between bands are smeared by 0.1 eV, and their lifetimes, which would smooth peaks and dips, are left out.", "A reflectance is a flat surface's at normal incidence, and the colour is that of its mirror reflection in daylight. They and ε are means over polarisations. The film is free-standing and has that mean ε, and the sunlight is AM1.5G. The sphere is far smaller than the wavelength, and a value for a range is a mean over photon energy.", "r²SCAN puts the filled d bands of Cu too high, so any transitions from them begin too low, in a true metal by some tenths of an eV.", "The lowest plasmon is taken as the first energy at which ε₁ rises through zero with an ε₂ under 2, or under 5 if that zero is sharp. The strongest peak of energy loss can lie far higher. Over 8 eV ε₁ often grazes zero, so the plasmon can be many eV wide, and another zero could have counted. Its energy hasn't been tested against measurement."], "structure": {"cell": {"a": 4.135, "c": 11.219}, "sites": [["Sr", "2a", 0, 0, 0], ["Pt", "4e", 0, 0, 0.3805], ["Cu", "2c", 0, 0.5, 0.25], ["Al", "2d", 0, 0.5, 0.75]], "relaxed_in": "r²SCAN", "starting_structure": "a calculated one from the Alexandria database"}, "values": {"unscreened_plasma_energy_of_free_electrons_eV": 4.86, "least_unscreened_plasma_energy_over_polarisations_eV": 4.59, "polarisation_of_plasmon_and_onset": "none, as they are those of the mean ε", "lowest_plasmon_eV": 12.82, "interband_onset_eV": null, "reflectance_percent": {"450 nm": 48, "550 nm": 51, "633 nm": 54, "650 nm": 54}, "permittivity_at_633_nm": {"ε1": -2.8, "ε2": 16}, "interband_ε2": {"0.5 eV": 79, "0.75 eV": 32, "1 eV": 18, "1.25 eV": 15, "1.5 eV": 13, "2 eV": 15, "3 eV": 11, "5 eV": 5.0}, "plasmonic_quality_−ε1/ε2_at_633_nm": 0.18, "colour_CIELAB": {"L*": 77, "a*": 0, "b*": 3, "C*": 3}, "sunlight_absorbed_by_an_opaque_piece_percent": 40, "daylight_through_a_10_nm_film_percent": 30, "width_of_hyperbolic_range_eV": 0.0, "absorption_of_a_small_sphere_in_water_um2_per_um3": {"400 to 700 nm": 20, "700 to 1350 nm": 7.8}, "mean_interband_ε2_from_800_to_2500_nm": 26}, "ground_state": {"method": "r²SCAN", "program": "dft", "energy_above_hull_meV_per_atom": 94, "magnetic_order": "none"}, "notes_on_the_results": {"notes": ["The free electrons' plasma energy is 4.86 eV (5.0 across c and 4.6 along c). The mean ε₁ first rises through zero at 7.19 eV, but with an ε₂ of 2.4 that is too damped to count as a plasmon. With such a loss a zero counts only if its width is under a fifth of its energy, and this one's width is 2.84 eV. The lowest zero that is sharp, or has little loss, is the plasmon at 12.82 eV.", "The mean ε₂ of the transitions between bands is already over 1 at 0.3 eV, the lowest energy that is looked at, so no onset is given. A clear window, in which it stays under 1 just above the plasmon, is looked for only where the plasmon lies under 5 eV.", "The absorption of a small sphere of it in water has no strong, clear peak between 0.5 and 5 eV, but rises to 101 μm² per μm³ by 5 eV. The sphere's plasmon needs ε₁ near −3.5 and a small ε₂.", "From 6.58 eV to 7.03 eV, ε₁ is negative for one polarisation and positive for another, and that is the widest of several such stretches. But to count as hyperbolic it has to be larger in size than ε₂ in both, and no such range is 0.05 eV wide. Within that stretch it comes nearest at 6.84 eV, where ε is −0.59 + 2.7i across c and 0.31 + 2.5i along c."]}, "run_times": {"this_property": ["r²SCAN single point with independent-particle optics (5 atoms, 800 k-points, 400-point k-mesh for the optics, 80 bands, k·p interpolation between the k-points): 53 s on 4 vCPUs (AMD EPYC)."]}}